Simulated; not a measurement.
{"formula": "AsF5", "space_group": "I4/m", "property": "effective masses", "method": {"name": "r²SCAN+rVV10 without spin–orbit coupling or phonons, as the bare bands' conductivity masses, averaged over each edge's carriers at 300 K", "program": "The DFT code and BoltzTraP2 26.3.1", "known_error": "We have no test on bands as narrow as its holes', whose masses depend strongly on the functional, and whose real carriers often hop as small polarons, while in our tests the electrons' masses of 12 semiconductors were 8% off HSE06's."}, "notes": ["A carrier's mass is the harmonic mean over directions.", "The distance to the next band is the least at one k-point, among the states within 0.1 eV of the edge.", "Values are capped at 50 mₑ. A heavier mass is only rough, and the interpolation's noise can make it far too light.", "Coordinates of k are in the reciprocal axes of the conventional cell.", "The remaining notes are on the crystal's structure and ground state.", "The gap of a halide in r²SCAN+rVV10 is typically 25 to 35% too narrow, by our tests."], "values": {"electron_mass_mₑ": 0.98, "electron_masses_by_direction_mₑ": {"in the ab plane": 1.2, "along c": 0.71}, "electron_density_of_states_mass_mₑ": 0.98, "effective_density_of_conduction_states_at_300_K_per_cm3": 2.4e+19, "conduction_bottom_at": "Γ", "distance_to_the_next_conduction_band_eV": "over 5", "hole_mass_mₑ": 34, "hole_masses_by_direction_mₑ": {"in the ab plane": 27, "along c": "over 50"}, "hole_density_of_states_mass_mₑ": 43, "effective_density_of_valence_states_at_300_K_per_cm3": 7.1e+21, "valence_top_at": "near k = (0.71, 0.29, 0)", "distance_to_the_next_valence_band_eV": 0.39}, "structure": {"cell": {"a": 6.21, "c": 3.782}, "sites": [["As", "2a", 0, 0, 0], ["F", "2b", 0, 0, 0.5], ["F", "8h", 0.0713, 0.2632, 0]], "relaxed_in": "r²SCAN+rVV10", "starting_structure": "a calculated one from the Alexandria database"}, "ground_state": {"method": "r²SCAN+rVV10", "program": "dft", "energy_above_hull_meV_per_atom": 25, "magnetic_order": "none"}, "notes_on_the_results": {"notes": ["Electrons, whose edge lies at Γ: 1.21 mₑ in the ab plane and 0.71 along c, with a harmonic mean of 0.98. Their density-of-states mass, with all bands and valleys, is 0.98 mₑ. At the edge's own wavevector, the next band lies 7.29 eV higher. Among the states within 0.1 eV of the edge, that vertical distance falls to about 7.13 eV.", "Holes, whose edge lies at a point near k = (0.71, 0.29, 0): 26.8 mₑ in the ab plane and 71 along c, with a harmonic mean of 33.9. Their density-of-states mass, with all bands and valleys, is 43.1 mₑ. At the edge's own wavevector, the next band lies 0.76 eV lower. Among the states within 0.1 eV of the edge, that vertical distance falls to about 0.39 eV.", "The remaining notes are on the crystal's structure and ground state.", "The crystal lies 25 meV per atom above another structure of this formula, a measured one (COD 1540289) in space group P6_3/mmc, made of separate AsF₅ molecules."]}, "run_times": {"this_property": ["r²SCAN+rVV10 single point with band energies, 6 runs (6 atoms, 160 k-points): from 5 s (bands at 1 k-point) to 21 s (bands at 320 k-points) on 4 vCPUs (Intel Xeon), summing to 58 s.", "BoltzTraP2, band interpolation and Boltzmann transport (6 atoms, 4 bands, 314 irreducible k-points): 9 s on 4 vCPUs (AMD EPYC).", "Together these used 4.5 vCPU-minutes."]}}